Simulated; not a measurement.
{"formula": "Sr2CaZn", "space_group": "P4/mmm", "property": "vacancy", "of": {"defect": "Ca vacancy", "charge": 0}, "method": {"name": "r²SCAN supercell, relaxed in a fixed cell", "program": "dft", "known_error": "In 25 pure metals the vacancy's energy was 0.3 eV from the measured one on average and up to 1.1 eV off; no alloy or metallic compound was checked, and of magnetic compounds only two oxides, whose O vacancies were 0.3 and 0.9 eV too high."}, "notes": ["It is in a supercell of 48 atoms that repeats every 12.7 Å.", "Its cell was run without spin, so no moment was looked for.", "In the compound the chemical potential of Ca is at most its element's, and wherever it is lower, the vacancy costs less by as much."], "values": {"formation_energy_with_its_atom_put_in_its_element_eV": 1.09, "the_same_with_no_atom_moved_eV": 1.11, "element_as": "fcc Ca (space group Fm-3m)", "change_of_net_moment_muB": null}, "structure": {"cell": {"a": 3.949, "c": 9.981}, "sites": [["Sr", "2g", 0, 0, 0.3125], ["Ca", "1c", 0.5, 0.5, 0], ["Zn", "1d", 0.5, 0.5, 0.5]], "relaxed_in": "r²SCAN", "starting_structure": "a calculated one from the Alexandria database"}, "ground_state": {"method": "r²SCAN", "program": "dft", "energy_above_hull_meV_per_atom": 39, "magnetic_order": "none"}, "notes_on_the_results": {"notes": ["Relaxing moves the nearest atoms: 4 Ca by 0.05 Å inwards; 8 Sr by 0.01 Å outwards.", "A learned potential (PET-OMat) gave DFT its first guess, and found no other low minimum by pushing the atoms around this vacancy."]}, "run_times": {"this_property": ["The learned potential PET-OMat, relaxations of a supercell with a vacancy (47 atoms, 1 defect position): 31 s on 16 vCPUs (AMD EPYC).", "r²SCAN relaxation in a fixed cell, 2 runs (12 k-points): 51 s (47 atoms, 4 steps) and 63 s (48 atoms, 3 steps) on 16 vCPUs (Intel Xeon).", "r²SCAN single point, 2 runs (4 atoms): 10 s (144 k-points) and 35 s (900 k-points) on 4 vCPUs (Intel Xeon).", "r²SCAN single point, 2 runs (47 atoms): 32 s (12 k-points) and 3.0 min (75 k-points) on 16 vCPUs (Intel Xeon).", "Together these used 98 vCPU-minutes.", "Its runs, timed or not, include those on the perfect crystal, but not any shared ones behind its element's energy."]}}